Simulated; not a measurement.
{"formula": "Ce2GeNbN5", "space_group": "Cmc2_1", "property": "band gap", "method": {"name": "HSE06, without phonons or spin–orbit coupling", "program": "dft", "known_error": "In our tests HSE06 left no gap in two magnets that are measured to have one of about 1 eV or more."}, "notes": ["The calculation keeps the crystal's symmetry, so it could miss a gap that needs orbitals or charges to order, or atoms to pair.", "The remaining notes are on the crystal's structure and ground state.", "r²SCAN leaves the 4f electron of trivalent Ce at the Fermi level, which can make an insulator a metal. A partly filled 4f shell has several states in r²SCAN, and a calculation can end in one that is up to 0.1 eV per atom above the lowest.", "r²SCAN can give a metal moments that are too large, or that the real one lacks, and can choose the wrong order."], "caution": "The crystal's structure or ground state is in some doubt; see the notes after the results.", "structure": {"cell": {"a": 3.214, "b": 13.874, "c": 10.427}, "sites": [["Ce", "4a", 0, 0.1214, 0], ["Ce", "4a", 0, 0.1345, 0.4415], ["Ge", "4a", 0, 0.4945, 0.243], ["Nb", "4a", 0, 0.2278, 0.7144], ["N", "4a", 0, 0.0569, 0.6771], ["N", "4a", 0, 0.2836, 0.0778], ["N", "4a", 0, 0.2943, 0.3489], ["N", "4a", 0, 0.3692, 0.7079], ["N", "4a", 0, 0.5004, 0.4211]], "relaxed_in": "r²SCAN", "starting_structure": "a calculated one from the Alexandria database"}, "values": {"band_gap_eV": 0.0, "sizes_of_the_largest_moments_within_atomic_spheres_μB": {"Ce": 0.85}}, "ground_state": {"method": "r²SCAN", "program": "dft", "energy_above_hull_meV_per_atom": 52, "band_gap_eV": 0.0, "magnetic_order": "antiferromagnetic", "kind_of_order_is_decided_in_this_method": false}, "notes_on_the_results": {"notes": ["The remaining notes are on the crystal's structure and ground state.", "The magnetic order is undecided, since the lowest states are too close to rank with confidence."]}, "run_times": {"this_property": ["HSE06 single point with band energies (18 atoms, 80 k-points, bands at 3 k-points, spin-polarised): 1.8 h on 16 vCPUs (Intel Xeon).", "PBEsol+U single point, 2 runs (18 atoms, 12 k-points, spin-polarised): 18 to 22 s each on 4 vCPUs (AMD EPYC).", "PBEsol+U search for the lowest filling of the orbitals (18 atoms, 12 k-points, spin-polarised, light settings): 5.1 min on 4 vCPUs (AMD EPYC).", "HSE06 single point with band energies, with its SCF unconverged, 2 runs (18 atoms, 80 k-points, bands at 4 k-points, spin-polarised): 9.2 to 12 min each on 16 vCPUs.", "Together these used 36 vCPU-hours."]}}